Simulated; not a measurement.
{"material": "amorphous SiO₂/largely crystalline HfO₂ with an oxide layer of 50% Be and 50% Y", "family": "dipole layers between amorphous silica and largely crystalline hafnia", "design": {"dopant": "Be", "codopant": "Y", "share": 50}, "added_cations_1e14_per_cm2": {"Be": 3.63, "Y": 3.63}, "method": "Learned potentials made this structure. NEP89 quenched the two films, and PET-MAD relaxed them, and then, with every mass set to 25 u, melted the middle of the stack at 5000 K, held it at 3200 K for 4.5 ps, cooled it to 1400 K in 9 ps and then to 100 K, and relaxed it. r²SCAN at 500 eV (PAW, Γ point, dipole correction) then relaxed it for up to 12 steps, towards 0.12 eV/Å. Atoms tagged 0 stayed where the potentials put them, and those tagged 2 moved as one body. The undoped stacks' and crystalline oxides' values were calculated beforehand in the DFT code, with the same PAW files. A threshold shift is the vacuum step of a blank, which is the same stack with a layer of HfO₂, less this stack's.", "check_against_measurements": "This method missed its check: for six elements, differences between mean shifts were 0.32 V off, where 0.25 was allowed and predicting no change gives 0.44. That supports a large change's direction, and not its size. The other quantities are unchecked. No measured shift was compared for Be. Measured with Y alone, in other stacks: −0.14 V for 0.1 nm of its oxide, and −0.22 V for 0.7 nm (Zheng et al., IEEE Transactions on Electron Devices, 2022).", "limits": "There is no silicon channel, gate metal or fixed charge, and the layer was put at the interface by hand. The potentials have no explicit long-range electrostatics. PET-MAD's energies favour large dipoles more than r²SCAN's do, so it probably exaggerates differences between layers. The slab's free faces can set its gap. The melt's height is fixed by an assumed volume for each oxide, which the added thickness mostly repeats.", "note": "This is one small glass. Its step scatters from glass to glass by 0.6 to 1.2 V, depending on the layer, so only the mean of many is a prediction. A state's shares are as the DFT code divides it among the atoms, and another division would give other shares.", "zero_of_the_shifts": "The blank only adds HfO₂ to HfO₂, which should shift nothing, yet its vacuum step lies 0.26 ± 0.05 V from that of the stack with no layer, for an unknown cause. So the zero of these shifts is unsure by about that much, and those from the blank were mostly more negative than the measured ones. This layer's mean shift is negative from the blank and positive from the stack with no layer, so the calculation doesn't show which way it moves a threshold.", "threshold_shift_of_all_cells_V": {"mean": -0.148, "standard_error": 0.07, "cells": 128, "mean_from_the_stack_with_no_layer": 0.117}, "r2SCAN": {"vacuum_step_hafnia_less_silica_eV": -2.382, "slab_gap_eV": 3.925, "highest_filled_state_shares": {"Si": 0.02, "O": 0.94, "Hf": 0.0, "Y": 0.02, "Be": 0.02}, "lowest_empty_state_shares": {"Si": 0.0, "O": 0.39, "Hf": 0.61, "Y": 0.0, "Be": 0.0}, "threshold_shift_V": 0.909, "largest_force_left_eV_per_angstrom": 0.66, "dopants": {"Be": {"effective_coordination_number": 3.17, "oxygen_bond_angstrom": 1.59, "share_of_its_oxygens_on_Si": 0.36, "share_of_its_oxygens_on_Hf": 0.55}, "Y": {"effective_coordination_number": 5.01, "oxygen_bond_angstrom": 2.271, "share_of_its_oxygens_on_Si": 0.43, "share_of_its_oxygens_on_Hf": 0.67}}, "Si_O_Si_bridges": 41, "oxygens_on_one_Si": 14, "O_O_bonds": 0}, "structure_from_the_learned_potentials": {"cell_angstrom": [10.5, 10.5, 28.0], "elements": "Si Si O O O O O Si O O Si O O O Si O O O Si O O Si Si O O O O Si O O O O Si O Si O Si O Si O O O O O Si O Si Si Si O O Si Si O O O O O O Si O O O O O Si O Si Si O Si O O O O Hf O Hf Hf Hf O O O O O O Hf Hf Hf O O O Hf Hf Hf O O O O O Hf O O O O Hf Hf O O Hf O Hf O O O Hf Hf O O O Hf Hf O O Hf O Hf Hf O Hf O Hf O O O O O O O O O O O O O O Y O Be O O Be O Y O O O O Y Y Be Be", "tags": "000111010100000011001001000110110001111011011111100000000101101100010110222122122112112112122112112122221111222212121212121111222122111111112222111111111111111111", "positions_angstrom": [[7.484, 8.54, 6.041], [7.099, 0.85, 6.03], [1.597, 6.34, 5.698], [5.681, 0.35, 11.883], [4.027, 5.414, 14.106], [1.915, 6.389, 10.121], [4.735, 9.194, 8.707], [2.779, 7.442, 11.074], [6.748, 2.186, 5.163], [0.36, 0.658, 10.797], [2.865, 2.581, 6.166], [6.34, 3.605, 7.274], [8.898, 7.745, 6.088], [1.711, 3.65, 5.729], [1.023, 4.974, 6.34], [5.766, 0.5, 6.929], [9.674, 6.988, 14.292], [8.373, 4.738, 12.297], [5.43, 6.338, 5.804], [4.28, 2.982, 5.526], [4.069, 1.308, 9.93], [6.027, 9.98, 8.18], [9.657, 0.68, 7.86], [10.038, 3.066, 11.231], [5.428, 6.012, 7.42], [2.886, 7.628, 7.655], [1.308, 4.886, 7.942], [4.483, 3.98, 13.457], [2.213, 7.677, 12.611], [9.919, 5.189, 6.148], [6.544, 0.353, 9.414], [1.427, 5.876, 15.108], [6.574, 5.019, 8.056], [10.076, 2.051, 8.654], [5.82, 3.424, 5.733], [1.799, 2.701, 10.029], [5.597, 1.125, 10.457], [1.885, 0.867, 17.404], [0.109, 5.568, 14.253], [6.456, 7.503, 5.375], [4.098, 3.903, 9.756], [10.075, 5.354, 10.118], [7.07, 8.876, 7.589], [0.379, 5.249, 12.676], [5.489, 4.036, 10.565], [6.463, 4.95, 9.662], [9.805, 4.643, 11.555], [2.644, 2.488, 14.884], [9.63, 10.064, 10.639], [3.097, 2.569, 7.765], [2.08, 8.963, 5.569], [1.762, 10.338, 6.4], [2.645, 7.499, 6.051], [8.332, 1.097, 7.049], [2.472, 10.2, 7.843], [7.482, 9.965, 5.229], [10.321, 6.966, 8.099], [2.666, 8.763, 10.107], [4.007, 6.961, 5.361], [0.706, 5.943, 9.095], [4.303, 7.187, 11.602], [2.395, 1.121, 5.645], [9.402, 10.041, 9.001], [5.142, 4.517, 12.061], [0.201, 0.15, 6.729], [9.241, 6.435, 6.978], [7.943, 5.784, 7.669], [0.298, 2.134, 10.149], [3.154, 8.936, 8.577], [6.218, 2.595, 10.717], [3.237, 2.599, 9.349], [5.884, 4.93, 5.077], [5.541, 4.144, 20.907], [5.544, 7.645, 20.9], [8.069, 0.651, 21.101], [8.059, 9.634, 17.682], [8.066, 7.649, 21.098], [4.285, 0.645, 22.484], [5.286, 0.624, 18.734], [9.534, 4.147, 22.496], [2.815, 7.642, 21.091], [2.128, 7.899, 17.187], [4.123, 5.481, 18.067], [0.294, 0.658, 20.903], [1.584, 5.921, 19.333], [1.816, 3.95, 17.455], [4.286, 4.143, 22.49], [7.829, 2.351, 17.466], [0.806, 7.669, 18.62], [5.575, 2.397, 22.864], [9.853, 6.224, 18.072], [0.29, 4.145, 20.913], [9.535, 7.648, 22.485], [7.979, 5.611, 17.593], [0.448, 4.363, 18.754], [3.135, 2.391, 22.919], [9.114, 0.96, 18.146], [7.306, 7.719, 17.118], [0.326, 9.4, 22.847], [4.387, 7.045, 15.958], [1.703, 9.396, 21.38], [0.292, 7.644, 20.902], [2.819, 0.648, 21.094], [3.136, 9.393, 22.905], [4.053, 2.355, 18.517], [0.503, 0.476, 18.772], [5.276, 4.042, 18.782], [7.212, 0.595, 13.858], [8.385, 5.903, 22.918], [9.538, 0.649, 22.487], [5.545, 0.655, 20.905], [1.699, 2.395, 21.393], [8.403, 9.615, 15.61], [5.574, 9.396, 22.852], [9.784, 4.304, 14.884], [6.951, 5.897, 21.389], [3.074, 5.478, 16.192], [8.066, 4.148, 21.11], [3.289, 2.822, 13.345], [3.136, 5.898, 22.915], [2.669, 9.742, 16.13], [6.953, 9.4, 21.388], [3.477, 3.596, 15.72], [6.37, 7.716, 13.797], [4.386, 7.443, 13.654], [6.68, 2.346, 19.235], [4.283, 7.642, 22.479], [1.698, 5.892, 21.392], [8.387, 9.398, 22.916], [7.829, 7.644, 15.037], [0.325, 5.9, 22.864], [6.951, 2.399, 21.395], [1.123, 9.634, 15.035], [1.271, 2.401, 19.279], [4.289, 9.69, 17.802], [4.004, 9.272, 14.465], [6.691, 5.766, 19.124], [5.692, 3.087, 14.112], [6.619, 0.711, 17.128], [1.631, 9.417, 19.35], [8.387, 2.398, 22.923], [5.574, 5.896, 22.856], [0.327, 2.395, 22.866], [2.815, 4.144, 21.107], [9.1, 3.838, 17.993], [8.722, 2.063, 15.484], [0.468, 8.594, 13.295], [9.864, 9.096, 18.272], [7.24, 0.273, 12.353], [8.37, 0.131, 11.453], [1.067, 2.407, 14.922], [10.171, 2.825, 15.178], [10.118, 8.733, 11.371], [5.014, 7.579, 18.013], [7.635, 5.72, 15.575], [6.71, 9.55, 19.192], [3.358, 1.089, 15.295], [6.58, 3.962, 17.196], [5.037, 0.769, 13.945], [7.67, 4.012, 14.129], [8.196, 0.572, 14.99], [2.414, 2.423, 18.008]]}, "structure_after_r2SCAN": {"cell_angstrom": [10.5, 10.5, 28.0], "elements": "Si Si O O O O O Si O O Si O O O Si O O O Si O O Si Si O O O O Si O O O O Si O Si O Si O Si O O O O O Si O Si Si Si O O Si Si O O O O O O Si O O O O O Si O Si Si O Si O O O O Hf O Hf Hf Hf O O O O O O Hf Hf Hf O O O Hf Hf Hf O O O O O Hf O O O O Hf Hf O O Hf O Hf O O O Hf Hf O O O Hf Hf O O Hf O Hf Hf O Hf O Hf O O O O O O O O O O O O O O Y O Be O O Be O Y O O O O Y Y Be Be", "tags": "000111010100000011001001000110110001111011011111100000000101101100010110222122122112112112122112112122221111222212121212121111222122111111112222111111111111111111", "positions_angstrom": [[7.484, 8.54, 6.041], [7.099, 0.85, 6.03], [1.597, 6.34, 5.698], [5.591, 0.165, 11.814], [3.685, 5.335, 13.806], [1.783, 6.304, 10.106], [4.735, 9.194, 8.707], [2.718, 7.338, 10.936], [6.748, 2.186, 5.163], [0.191, 0.551, 10.806], [2.865, 2.581, 6.166], [6.34, 3.605, 7.274], [8.898, 7.745, 6.088], [1.711, 3.65, 5.729], [1.023, 4.974, 6.34], [5.766, 0.5, 6.929], [9.258, 6.766, 14.02], [8.115, 4.655, 11.906], [5.43, 6.338, 5.804], [4.28, 2.982, 5.526], [4.033, 1.252, 9.872], [6.027, 9.98, 8.18], [9.657, 0.68, 7.86], [9.938, 2.964, 11.213], [5.428, 6.012, 7.42], [2.886, 7.628, 7.655], [1.308, 4.886, 7.942], [4.184, 3.802, 13.438], [2.214, 7.628, 12.49], [9.919, 5.189, 6.148], [6.547, 0.357, 9.421], [0.98, 5.718, 14.814], [6.574, 5.019, 8.056], [10.076, 2.051, 8.654], [5.82, 3.424, 5.733], [1.751, 2.566, 10.05], [5.52, 1.048, 10.455], [1.358, 0.628, 16.866], [-0.327, 5.366, 13.985], [6.456, 7.503, 5.375], [4.025, 3.845, 9.9], [9.941, 5.175, 9.875], [7.07, 8.876, 7.589], [0.082, 5.292, 12.413], [5.463, 3.986, 10.621], [6.401, 4.878, 9.656], [9.591, 4.549, 11.305], [2.318, 2.31, 14.314], [9.643, 9.812, 10.501], [3.097, 2.569, 7.765], [2.08, 8.963, 5.569], [1.762, 10.338, 6.4], [2.645, 7.499, 6.051], [8.332, 1.097, 7.049], [2.472, 10.2, 7.843], [7.482, 9.965, 5.229], [10.321, 6.966, 8.099], [2.642, 8.714, 10.077], [4.007, 6.961, 5.361], [0.635, 5.896, 9.043], [4.214, 6.921, 11.371], [2.395, 1.121, 5.645], [9.337, 9.999, 8.914], [5.27, 4.365, 12.206], [0.201, 0.15, 6.729], [9.241, 6.435, 6.978], [7.943, 5.784, 7.669], [0.243, 2.029, 10.163], [3.154, 8.936, 8.577], [6.163, 2.509, 10.788], [3.191, 2.56, 9.361], [5.884, 4.93, 5.077], [4.975, 3.86, 20.344], [4.977, 7.361, 20.338], [7.503, 0.367, 20.538], [7.568, 9.386, 17.17], [7.5, 7.365, 20.535], [3.719, 0.36, 21.922], [4.76, 0.4, 18.192], [8.968, 3.863, 21.934], [2.249, 7.357, 20.529], [1.758, 7.546, 16.68], [3.627, 5.264, 17.645], [-0.272, 0.373, 20.34], [1.062, 5.64, 18.774], [1.307, 3.6, 16.88], [3.72, 3.858, 21.927], [7.374, 2.092, 16.982], [0.326, 7.375, 17.998], [5.008, 2.112, 22.301], [9.388, 5.935, 17.419], [-0.276, 3.861, 20.35], [8.969, 7.364, 21.922], [7.468, 5.325, 17.032], [-0.041, 4.082, 18.174], [2.569, 2.106, 22.356], [8.493, 0.653, 17.849], [6.909, 7.442, 16.673], [-0.24, 9.115, 22.284], [4.127, 6.885, 15.619], [1.137, 9.111, 20.817], [-0.274, 7.359, 20.34], [2.253, 0.364, 20.531], [2.57, 9.108, 22.342], [3.527, 2.094, 17.963], [-0.035, 0.188, 18.221], [4.76, 3.773, 18.235], [7.28, 0.883, 13.468], [7.819, 5.619, 22.355], [8.972, 0.364, 21.925], [4.979, 0.371, 20.342], [1.133, 2.111, 20.83], [7.966, 9.42, 15.146], [5.008, 9.112, 22.289], [9.371, 4.053, 14.489], [6.385, 5.613, 20.827], [2.696, 5.416, 15.768], [7.5, 3.864, 20.547], [3.046, 2.733, 12.864], [2.57, 5.613, 22.353], [2.292, 9.576, 15.667], [6.387, 9.115, 20.826], [3.099, 3.506, 15.147], [6.1, 7.829, 13.38], [4.162, 7.326, 13.407], [6.137, 2.056, 18.706], [3.717, 7.358, 21.917], [1.132, 5.608, 20.829], [7.821, 9.114, 22.353], [7.442, 7.393, 14.637], [-0.241, 5.615, 22.301], [6.384, 2.114, 20.832], [0.749, 9.355, 14.584], [0.744, 2.116, 18.74], [3.746, 9.446, 17.373], [3.791, 9.148, 14.283], [6.181, 5.523, 18.597], [5.331, 2.808, 14.107], [6.071, 0.474, 16.506], [1.094, 9.136, 18.786], [7.821, 2.113, 22.361], [5.008, 5.612, 22.294], [-0.24, 2.11, 22.304], [2.249, 3.86, 20.544], [8.57, 3.584, 17.567], [8.656, 1.758, 15.332], [0.213, 8.149, 12.931], [9.408, 8.835, 17.62], [7.186, 0.066, 12.149], [8.374, -0.562, 11.491], [0.747, 2.224, 14.294], [9.911, 2.616, 14.812], [10.347, 8.446, 10.9], [4.622, 7.363, 17.726], [7.126, 5.423, 15.016], [6.144, 9.249, 18.631], [3.022, 0.944, 14.847], [6.098, 3.689, 16.72], [5.054, 0.505, 13.999], [7.293, 3.585, 13.508], [8.166, 0.42, 14.606], [1.875, 2.138, 17.462]]}, "run_times": ["melt and quench of 2 cells with the learned potential PET-MAD, 64 runs (162 atoms): 2,547 to 5,842 s each on 4 vCPUs (AMD EPYC, Intel Xeon).", "r²SCAN relaxation, 128 runs (162 atoms): 96 to 943 s each on 16 vCPUs (AMD EPYC, Intel Xeon).", "HSE06 single point, 4 runs (162 atoms): 410 to 901 s each on 16 vCPUs (AMD EPYC, Intel Xeon)."]}